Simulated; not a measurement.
{"formula": "RbPt2S3", "space_group": "R-3m", "property": "point defect", "of": {"defect": "interstitial H"}, "method": {"name": "r²SCAN supercell at one k-point, searched from several starting structures in PBEsol, corrected for its size, and set against HSE06's band edges", "program": "VASP 6.6.1, with our DFT code for the band edges and the permittivity, and pydefect 0.10.1 for the correction", "known_error": "Hydrogen's levels were 0.07 eV from measured ones on average in eight semiconductors; formation energies were 0.5 eV off for Schottky and Frenkel pairs, nearly all in halides, and a like calculation of neutral oxygen vacancies was 0.8 eV off."}, "notes": ["Charges from +1 to −1 were calculated, in a supercell of 48 atoms whose images lie 10.6 Å apart. There, at one mean-value k-point, away from Γ, VASP relaxed twelve defect structures with PBEsol, and then, with r²SCAN, the best at each charge that the defect held. A relaxation stops, often at its first step in the second functional, once it is predicted to gain under 4 meV more in the first or 8 meV in the second, and that gain is counted. One that runs out of steps may have up to 50 meV left. The size correction (after Kumagai and Oba) uses a static permittivity of 5.3 to 12.5 by axis.", "H₂ is taken as no richer than at 1000 K and 1 bar, and all else is at 0 K. Steam and hydrogen's other gaseous compounds are counted only as solids at 0 K, so in a crystal that hydrogen reduces easily the true formation energy is higher.", "Only its likeliest places were calculated, so a lower one may have been missed. Only the nearest neighbours are listed, so longer bonds may be left out.", "The remaining notes are on the crystal's structure and ground state.", "The gap in r²SCAN is typically 20 to 30% too narrow, by our tests.", "With spin–orbit coupling a gap in r²SCAN is usually too narrow, so it needn't be nearer the real one than the gap without."], "caution": "Some of these results are doubtful; see the notes after them.", "structure": {"cell": {"a": 7.096, "c": 20.192}, "sites": [["Rb", "6c", 0, 0, 0.194], ["Pt", "3a", 0, 0, 0], ["Pt", "9e", 0.5, 0, 0], ["S", "18h", 0.1628, 0.8372, 0.6086]], "relaxed_in": "r²SCAN", "starting_structure": "a calculated one from the Materials Cloud three-dimensional crystals database, as copied in the data set Massive Atomic Diversity"}, "values": {"host_band_gap_eV": 2.17, "stable_charges": [1, 0, -1], "transition_levels": [{"charges": "+1/0", "above_valence_band_eV": 1.13, "below_conduction_band_eV": 1.04}, {"charges": "0/-1", "above_valence_band_eV": 1.69, "below_conduction_band_eV": 0.48}], "formation_energy_with_fermi_level_at_valence_band_top_eV": {"+1": 0.3, "0": 1.43, "-1": 3.12}, "formation_energy_with_fermi_level_in_mid_gap_eV": 1.39, "growth_for_these_energies": {"favours_the_defect": "most", "chemical_potentials_from_elements_at_0_K_eV": {"H": -0.71}, "in_equilibrium_with": ["H₂ gas at 1000 K and 1 bar"]}, "unpaired_electrons": {"+1": 0, "0": 1, "-1": 0}, "capture_of_a_carrier": {"charge_before": 0, "captures": "hole", "zero_phonon_line_eV": 1.13, "relaxation_energy_eV": 0.55, "mean_phonon_energy_meV": null, "huang_rhys_factor": null, "classical_barrier_to_nonradiative_capture_eV": null, "emission_peak_if_radiative_eV": 0.57, "emission_width_at_300_K_eV": 0.41}}, "ground_state": {"method": "r²SCAN", "program": "our DFT code", "energy_above_hull_meV_per_atom": 0, "magnetic_order": "none"}, "notes_on_the_results": {"notes": ["Aligned by the mean electrostatic potential, HSE06's valence-band top lies 0.49 eV below r²SCAN's, and its conduction-band bottom 0.25 eV above r²SCAN's, whose gap is 1.44 eV with the supercell's settings. These values leave out spin–orbit coupling, which narrows the ground state's gap by 0.10 eV. Unless it is said below, a deep level stays put while those edges move, so its depth changes by that edge's shift.", "At a charge of +1, it has 2 Pt at 1.77 Å. At a charge of 0, with one unpaired electron and 77% of the atoms' spin on one Pt and one S, it has 1 S at 1.36 Å. At a charge of −1, it has 1 S at 1.37 Å.", "At a charge of 0 the defect can capture a hole from the valence-band top, which frees 1.13 eV. The atoms then rearrange, by 8.2 amu^½ Å in mass-weighted distance, and give 0.55 eV to phonons, so the emission peaks at 0.57 eV. Of that relaxation, 0.04 eV is the correction for the cell's size, mostly for the ions' polarisation beyond it. The motion and its forces are only those within the cell. An atom moves by 1.5 Å or more, so that distance is too long if a like site lies nearer. By the forces that set off that motion, the phonons' mean energy is 21 meV, and so the Huang–Rhys factor is 27. That makes the band 0.25 eV wide at half its height in the cold, and 0.41 eV at 300 K. The two states' parabolas cross 0.15 eV up, which is the classical barrier to capture without light. Any error in HSE06's gap passes into these energies. One pair of parabolas doesn't describe so long a move, so the phonons' energy, the Huang–Rhys factor and the barrier can't be trusted. In our tests in GaN, this method's emission peaks were 0.15 to 0.9 eV too low."]}, "run_times": {"this_property": ["Our DFT code, r²SCAN single point (12 atoms, 50 k-points): 7 s on 4 vCPUs (AMD EPYC).", "Our DFT code, HSE06 single point with band energies (12 atoms, 4×4×4 k-mesh, bands at 1 k-point): 53 s on 16 vCPUs (AMD EPYC).", "Our DFT code, r²SCAN single point with band energies (12 atoms, 4×4×4 k-mesh, bands at 4 k-points): 9 s on 4 vCPUs (AMD EPYC).", "Our DFT code, r²SCAN DFPT Γ-point phonons, permittivity and Born charges with their ground state (12 atoms, 108 k-points, further k-points of its own for the field's response): 54 s on 16 vCPUs (AMD EPYC).", "pydefect, finite-size charge corrections, 14 runs: 2 to 3 s each on 4 vCPUs (AMD EPYC), summing to 29 s.", "Its runs, timed or not, include those on the perfect crystal, and any on an element, but not those behind its hull of competing phases."]}}